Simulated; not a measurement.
{"formula": "YIr2", "space_group": "Fd-3m", "property": "relaxed structure and ground state", "method": {"name": "BEEF-vdW", "program": "VASP 6.6.1", "in_general": "The crystal is relaxed with density functional theory in VASP, a plane-wave PAW code, using BEEF-vdW, a nonlocal van der Waals functional that was trained on molecules, solids and surfaces, with spin. DFT starts from a learned potential's guess (PET-MAD or PET-OMat) where that lies near the starting structure, and from the starting structure too where the guess goes far. A few collinear magnetic orders are tried wherever a moment survives, and the relaxation keeps the starting symmetry unless such an order lowers it. All this is at 0 K, for perfectly ordered crystals, without zero-point energy, spin–orbit coupling or a Hubbard U. VASP gives the energies, forces and stresses, and our own optimiser moves the atoms and the cell, with the stress corrected for the finite cutoff."}, "structure": {"origin_choice": 2, "cell": {"a": 7.602}, "sites": [["Y", "8a", 0.125, 0.125, 0.125], ["Ir", "16d", 0.5, 0.5, 0.5]], "relaxed_in": "BEEF-vdW", "starting_structure": "a measured one from the Crystallography Open Database", "before_relaxation": {"space_group": "Fd-3m", "origin_choice": 2, "cell": {"a": 7.5}, "sites": [["Y", "8a", 0.125, 0.125, 0.125], ["Ir", "16d", 0.5, 0.5, 0.5]]}}, "values": {"volume_Å3_per_atom": 18.3, "density_g_per_cm3": 14.31, "formation_energy_eV_per_atom": -0.81, "band_gap_eV": 0.0, "magnetic_order": "none"}, "measured": ["Measured at an unlisted temperature: a = 7.500 Å (Compton and Matthias, Acta Crystallographica 12, 651, 1959; COD 2310885). The relaxed volume is 4.1% larger."], "notes_on_the_results": {"notes": ["Relaxed YIr₂: space group Fd-3m, 6 atoms in the primitive cell, 18.30 Å³ per atom, 14.31 g/cm³", "Neighbours: Y has 12 Ir at 3.15 Å and 4 Y at 3.29 Å. Ir has 6 Ir at 2.69 Å and 6 Y at 3.15 Å [icosahedron].", "Formation energy: −0.810 eV per atom, from hcp Y (space group P6_3/mmc) and fcc Ir (space group Fm-3m).", "Magnetism: no moments. No lower state came from starting with parallel or opposed spins.", "Band gap (BEEF-vdW): none, so it is a metal. The density of states at the Fermi level, averaged over about 0.1 eV, is 0.53 per eV per atom."]}, "run_times": {"this_calculation": ["VASP, BEEF-vdW single point, 9 runs (6 atoms): from 19 s (6×6×6 k-mesh, light settings) to 81 s (6×6×6 k-mesh, spin-polarised, light settings) on 16 vCPUs, summing to 6.4 min.", "The learned potential PET-OMat, finite-difference Hessian to precondition DFT's relaxation (6 atoms): 12 s on 4 vCPUs (AMD EPYC).", "VASP, BEEF-vdW relaxation (6 atoms, 6×6×6 k-mesh, 3 steps): 4.0 min on 16 vCPUs (AMD EPYC).", "VASP, BEEF-vdW single point with band energies (6 atoms, 432 k-points, bands at 45 k-points): 51 s on 16 vCPUs (Intel Xeon).", "Together these used 3.0 vCPU-hours."]}}